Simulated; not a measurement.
{"formula": "GeSi3", "space_group": "P-4m2", "property": "a dopant's or impurity's charge states, levels and formation energy", "of": {"defect": "interstitial Cr"}, "series": ["Guests between the atoms in GeSi3 (P-4m2)", "Cr between the atoms in different crystals"], "results": {"r²SCAN": {"method": {"name": "r²SCAN supercell at one k-point, searched from several starting structures in PBEsol, corrected for its size, and set against HSE06's band edges, with the energies of the states that are stable or nearly so from a larger supercell of 96 atoms at four k-points", "program": "VASP 6.6.1 for the supercells and the alignment of the band edges, and our DFT code for the host's permittivities, gap in HSE06 and competing phases, with our own scripts for the search, the relaxations and the size correction", "known_error": "As it's run here, against 10 measured levels of interstitials (all in Si or Ge), this method was 0.08 eV off on average, or 7% of the gap (18% at worst), where guessing mid-gap is 27% off. Any that it didn't find in the gap (2) count as at its edge. That passed our mark. For impurities of all sorts it missed our pass mark in Ge, since it lacked over a fifth of the levels and it often mistook the change from one guest to another: 29 levels were 24% of the gap off on average, and mostly too high. The tests of the method as it's run here weren't blind: the calculation, and our rules for which values count, were refined after results on those cases had been seen, though nothing was fitted to them. Formation energies were checked only for 8 interstitial 3d metals in Si, and were 0.43 eV (16%) from measured ones on average, and mostly too low.", "formation_energies": "They are VASP's, all raised by 0.01 eV, which is our DFT code's difference from it on single points at a charge of +1, each with its own elements. That is because VASP's PAW files here are lighter."}, "values": {"host_band_gap_in_HSE06_eV": 0.92, "stable_charges": [1, 0], "further_charges_may_be_stable": true, "transition_levels": [{"charges": "+1/0", "above_valence_band_eV": 0.9, "below_conduction_band_eV": 0.02}], "formation_energy_with_fermi_level_at_valence_band_top_eV": {"+2": 2.19, "+1": 2.0, "0": 2.9}, "formation_energy_with_fermi_level_in_mid_gap_eV": 2.46, "growth_for_these_energies": {"favours_the_defect": "most", "chemical_potentials_from_elements_at_0_K_eV": {"Cr": -0.79}, "in_equilibrium_with": ["the phases into which the crystal would decompose, in its place", "elemental Si", "solid CrSi₂ from the Materials Project"]}, "unpaired_electrons": {"+1": 5, "0": 4}}, "bader_charges": {"method": "Bader's partition of r²SCAN's density in our DFT code, on VASP's structures and spins, in units of e. They are usually much smaller than formal charges.", "doubt": "For this defect, or for many in silicon, our DFT code warned of the partition, or left some electrons in basins without a nucleus. So all these charges may be far off.", "by_the_cell's_charge": {"+1": {"guest": 0.77, "nearest_neighbours": [{"element": "Ge", "count": 4, "mean_charge": -0.41, "in_the_perfect_crystal": -0.38}, {"element": "Si", "count": 6, "mean_charge": -0.11, "in_the_perfect_crystal": 0.13}]}, "0": {"guest": 0.71, "nearest_neighbours": [{"element": "Ge", "count": 4, "mean_charge": -0.42, "in_the_perfect_crystal": -0.38}, {"element": "Si", "count": 6, "mean_charge": -0.1, "in_the_perfect_crystal": 0.13}]}}}, "second_code": {"method": "Our DFT code repeated the stable states in r²SCAN as single points on VASP's structures and spins, with its own PAW files and its own energies of the elements. It then searched each for a lower electronic state, with the spin free and the atoms held. The structures, the band edges, any change in a larger supercell and any hydrogen-like estimate are taken from the first calculation, so those aren't checked.", "levels_above_valence_band": {"(+1/0)": {"VASP_eV": 0.9, "dft_eV": 0.91, "difference_as_percent_of_the_gap": 1.0}}, "formation_energy_from_the_elements_in_mid_gap": {"VASP_eV": 1.67, "dft_eV": 1.67, "difference_as_percent": 0.4}, "search_by_charge": {"+1": "It found no state more than 0.05 eV lower.", "0": "It found no state more than 0.05 eV lower."}}}, "HSE06": {"method": {"name": "HSE06 supercell at one k-point, with the atoms relaxed from where r²SCAN left them after a search in PBEsol, and corrected for its size, with r²SCAN's changes of energy in a larger supercell of 96 atoms at four k-points", "program": "Our DFT code, after the semilocal runs in VASP 6.6.1, with our own scripts for the search, the relaxations and the size correction", "known_error": "As it's run here, against 9 measured levels of interstitials (all in Si or Ge), this method was 0.13 eV off on average, or 12% of the gap (28% at worst), where guessing mid-gap is 26% off. Any that it didn't find in the gap (2) count as at its edge. That missed our pass mark, since it lacked over a fifth of the levels. It gave no value for 1 more. For impurities of all sorts it missed our pass mark in Ge, since it lacked over a fifth of the levels and it often mistook the change from one guest to another: 30 levels were 24% of the gap off on average, and mostly too high. The tests of the method as it's run here weren't blind: the calculation, and our rules for which values count, were refined after results on those cases had been seen, though nothing was fitted to them."}, "values": {"host_band_gap_eV": 0.91, "stable_charges": [1, 0], "transition_levels": [{"charges": "+1/0", "above_valence_band_eV": 0.91, "below_conduction_band_eV": 0.0, "doubt": "One of its states may have a widely spread carrier, so it is less sure"}]}}, "DD-RSH-CAM": {"method": {"name": "DD-RSH-CAM supercell at one k-point, with the atoms relaxed from where r²SCAN left them after a search in PBEsol, and corrected for its size, with r²SCAN's changes of energy in a larger supercell of 96 atoms at four k-points", "program": "Our DFT code, after the semilocal runs in VASP 6.6.1, with our own scripts for the search, the relaxations and the size correction", "known_error": "As it's run here, against 9 measured levels of interstitials (all in Si or Ge), this method was 0.23 eV off on average, or 20% of the gap (54% at worst), and mostly too high, where guessing mid-gap is 26% off. Any that it didn't find in the gap (2) count as at its edge. That missed our pass mark, since it lacked over a fifth of the levels. It gave no value for 1 more. For impurities of all sorts it missed our pass mark in Ge, since it lacked over a fifth of the levels and it often mistook the change from one guest to another: 30 levels were 23% of the gap off on average, and mostly too high. The tests of the method as it's run here weren't blind: the calculation, and our rules for which values count, were refined after results on those cases had been seen, though nothing was fitted to them."}, "values": {"host_band_gap_eV": 0.86, "stable_charges": [1, 0], "transition_levels": [{"charges": "+1/0", "above_valence_band_eV": 0.85, "below_conduction_band_eV": 0.01, "doubt": "One of its states may have a widely spread carrier, so it is less sure"}]}}}, "agreement": "The functionals r²SCAN, HSE06 and DD-RSH-CAM agree that this defect can turn positive (a donor level), and that it is stable at a charge of +1 and 0. A level counts here however deep it is, and needn't dope the crystal. Further charges may be stable in r²SCAN. The one level that can be compared is (+1/0): r²SCAN, HSE06 and DD-RSH-CAM put it 98%, 100% and 99% of the way up their gaps, and differ by 2% of the gap. These results aren't independent: the hybrids start from r²SCAN's structures and spins, or from each other's, and try no other charge, and r²SCAN takes HSE06's band edges.", "formation_energy_from_the_elements_in_mid_gap": {"about": "The guest comes from its element at 0 K, and any atom that it replaces returns to its own, so no compound limits their chemical potentials. The Fermi level is in the middle of HSE06's gap, and each method has its own lowest charge there. The elements have r²SCAN's structures and magnetic orders in each method, but for weak moments and moves worth under 0.05 eV, and any change that r²SCAN found in a larger supercell is added in each. Unless it's noted otherwise, the r²SCAN and rev-vdW-DF2 values are VASP's, shifted by our DFT code's difference from it on single points in r²SCAN. The HSE06 value comes from the same code and supercells as its levels, with no dispersion forces. The rev-vdW-DF2 value comes from single points in VASP on r²SCAN's structures and spins, at each charge within 0.5 eV of the lowest in r²SCAN. HSE06's and rev-vdW-DF2's formation energies haven't been checked against measurements. HSE06's value rests on elemental Cr, and a hybrid is poorly suited to a magnetic metal.", "r²SCAN": {"program": "VASP, shifted towards our DFT code", "charge": 1, "energy_eV": 1.67}, "HSE06": {"program": "our DFT code", "charge": 1, "energy_eV": 1.43, "by_charge_with_fermi_level_at_valence_band_top_eV": {"+1": 0.97, "0": 1.88}}, "rev-vdW-DF2": {"program": "VASP, shifted towards our DFT code", "charge": 1, "energy_eV": 2.05}, "agreement": {"on_the_sign": "they agree", "spread_eV": 0.62, "spread_as_percent_of_the_mean_size": 36}}, "explaining_quantities": {"about": "These are for the first supercell, and the charges that came out stable, except those whose energy is only an estimate. Each functional relaxes from the last one's structure, and stops once it's predicted to gain under 8 meV more (16 in r²SCAN, after its first step), so distances may be a few hundredths of an Å off its own minimum, or still the last one's. One k-point can split bonds that should be equal, by as much as 6% for a soft centre in a narrow gap, and so a splitting of that size doesn't show a real distortion. A guest's move off its site may be false too. Orbitals are Kohn–Sham ones at the supercell's one k-point, which misses the band edges, and count from that functional's own valence-band top with no correction for the cell's charge, so they aren't transition levels. The nearest atoms needn't all be bonded.", "host_band_edges_on_r²SCAN's_structure_with_the_mean_potentials_aligned": {"r²SCAN": {"valence_band_top_eV": 0.0, "conduction_band_bottom_eV": 0.57}, "HSE06": {"valence_band_top_eV": -0.23, "conduction_band_bottom_eV": 0.69}}, "host_static_permittivity_in_r²SCAN_principal_values": [12.4, 12.4, 12.4], "r²SCAN": {"moments_and_shares": "within VASP's atomic spheres", "by_charge": {"+1": {"no_atom_moved_in_this_functional": true, "nearest_atoms_Å": {"Si": [2.49, 2.49, 2.5, 2.51, 2.74, 2.78], "Ge": [2.76, 2.76, 2.77, 2.78]}, "largest_move_of_a_host_atom_Å": 0.11, "the_cell's_moment_μB": 5, "moment_on_the_guest_μB": 3.38, "highest_filled_orbital": {"eV": 0.04, "percent_on_the_guest": 47}, "lowest_empty_orbital": {"eV": 0.86, "percent_on_the_guest": 32}}, "0": {"nearest_atoms_Å": {"Si": [2.47, 2.47, 2.49, 2.5, 2.75, 2.78], "Ge": [2.73, 2.77, 2.78, 2.8]}, "largest_move_of_a_host_atom_Å": 0.12, "the_cell's_moment_μB": 4, "moment_on_the_guest_μB": 3.12, "highest_filled_orbital": {"eV": 0.73, "percent_on_the_guest": 37}, "lowest_empty_orbital": {"eV": 0.96, "percent_on_the_guest": 22}}}}, "HSE06": {"moments_and_shares": "Hirshfeld's and Voronoi's, in our DFT code", "by_charge": {"+1": {"nearest_atoms_Å": {"Si": [2.49, 2.5, 2.5, 2.51, 2.76, 2.79], "Ge": [2.78, 2.78, 2.78, 2.79]}, "largest_move_of_a_host_atom_Å": 0.11, "the_cell's_moment_μB": 5, "moment_on_the_guest_μB": 3.78, "highest_filled_orbital": {"eV": -0.09, "percent_on_the_guest": 19}, "lowest_empty_orbital": {"eV": 1.35, "percent_on_the_guest": 6}}, "0": {"nearest_atoms_Å": {"Si": [2.48, 2.49, 2.51, 2.51, 2.77, 2.78], "Ge": [2.73, 2.78, 2.79, 2.8]}, "largest_move_of_a_host_atom_Å": 0.12, "the_cell's_moment_μB": 4, "moment_on_the_guest_μB": 3.64, "highest_filled_orbital": {"eV": 0.98, "percent_on_the_guest": 9}, "lowest_empty_orbital": {"eV": 1.36, "percent_on_the_guest": 5}}}}, "DD-RSH-CAM": {"moments_and_shares": "Hirshfeld's and Voronoi's, in our DFT code", "by_charge": {"+1": {"nearest_atoms_Å": {"Si": [2.5, 2.5, 2.51, 2.52, 2.77, 2.79], "Ge": [2.78, 2.78, 2.79, 2.8]}, "largest_move_of_a_host_atom_Å": 0.11, "the_cell's_moment_μB": 5, "moment_on_the_guest_μB": 3.94, "highest_filled_orbital": {"eV": -0.18, "percent_on_the_guest": 8}, "lowest_empty_orbital": {"eV": 1.29, "percent_on_the_guest": 3}}, "0": {"nearest_atoms_Å": {"Si": [2.5, 2.5, 2.52, 2.52, 2.76, 2.78], "Ge": [2.74, 2.79, 2.79, 2.81]}, "largest_move_of_a_host_atom_Å": 0.13, "the_cell's_moment_μB": 4, "moment_on_the_guest_μB": 3.89, "highest_filled_orbital": {"eV": 0.9, "percent_on_the_guest": 4}, "lowest_empty_orbital": {"eV": 1.3, "percent_on_the_guest": 3}}}}}, "structure": {"host": {"relaxed_in": "r²SCAN", "relaxed_by": "our DFT code", "cell": {"a": 3.886, "c": 5.493}, "sites": [["Ge", "1a", 0, 0, 0], ["Si", "1c", 0.5, 0.5, 0.5], ["Si", "2g", 0, 0.5, 0.2549]], "starting_structure": "an ordered model of a disordered alloy, made by putting other elements into a structure from the Materials Project or the Crystallography Open Database and relaxing it with the learned potential PET-OMat"}, "defect_in_r²SCAN": {"supercell_vectors_Å": [[-3.886, -7.771, -5.493], [3.886, -7.771, 5.493], [-7.771, 3.886, 5.493]], "the_16_nearest_atoms_from_the_guest_by_charge_Å": {"+1": [["Si", 0.01, -2.02, -1.46], ["Si", 0.01, 2.01, -1.46], ["Si", -2.01, 0.0, 1.49], ["Si", 2.02, -0.01, 1.48], ["Si", 0.01, -0.01, -2.74], ["Ge", -1.94, 1.96, 0.02], ["Ge", -1.95, -1.96, 0.03], ["Ge", 1.97, 1.94, 0.01], ["Ge", 1.97, -1.96, 0.02], ["Si", 0.01, -0.01, 2.78], ["Si", -1.94, -0.02, -4.06], ["Si", 1.96, -0.01, -4.07], ["Si", 0.02, 1.94, 4.1], ["Si", 0.02, -1.95, 4.11], ["Si", -3.88, 1.93, -1.4], ["Si", 1.94, 3.87, 1.41]], "0": [["Si", -0.01, -2.0, -1.45], ["Si", -1.98, -0.05, 1.47], ["Si", 2.01, 0.0, 1.47], ["Si", 0.04, 2.01, -1.49], ["Ge", -1.92, 1.94, 0.01], ["Si", 0.04, 0.0, -2.75], ["Ge", 1.96, -1.96, 0.02], ["Ge", 1.99, 1.94, -0.02], ["Si", 0.03, -0.01, 2.78], ["Ge", -1.96, -2.0, 0.04], ["Si", -1.92, -0.02, -4.08], ["Si", 0.03, 1.94, 4.1], ["Si", 0.01, -1.95, 4.09], ["Si", 1.97, 0.0, -4.09], ["Si", -3.86, 1.93, -1.4], ["Si", -1.91, 3.87, 1.4]]}}}, "notes": {"on all the methods": ["Charges from +4 to −2 were calculated, in a supercell of 48 atoms whose images lie 10.3 Å apart. There, at one mean-value k-point, away from Γ, VASP relaxed 59 defect structures with PBEsol, and then, with r²SCAN, the best at each charge that the defect held. A relaxation stops, often at its first step in the second functional, once it is predicted to gain under 4 meV more in the first or 8 meV in the second (16 after its first step), and that gain is counted. One that runs out of steps may have up to 50 meV left. The size correction (after Kumagai and Oba) uses a static permittivity of 12.4. Of the structures in PBEsol, 20 began from random places, at charges of +2, +1 and 0. Where PBEsol left other forms near the best there, the lowest few were relaxed in r²SCAN too. That stage found no clearly lower state that is counted.", "Only its likeliest places and some random ones were calculated, so a lower one may have been missed.", "A guest that takes a host atom's site, and leaves that atom between the others, can count as this defect too, but the search often misses such forms. The values aren't compared with those of the two as separate defects, which may cost less.", "Only the nearest neighbours are listed, so longer bonds may be left out.", "Every value leaves out spin–orbit coupling, which in r²SCAN narrows the host's gap by 0.04 eV (7%).", "The host was relaxed with its symmetry kept. On a coarser k-mesh that both codes took, VASP's gap with the supercell's PAW files differs from our DFT code's in HSE06 by +0.010 eV (+1.1%), and in DD-RSH-CAM by +0.031 eV (+3.5%).", "DD-RSH-CAM's share of exact exchange comes from the electronic permittivity in r²SCAN, and wasn't made self-consistent. Fitted to the screening in the random-phase approximation on r²SCAN's bands, its inverse range is 1.23 Å⁻¹.", "The search can still miss a lower structure. In 91 settled defects of a random sample, twelve further random starting structures at each charge that they held lowered the least energy at some Fermi level by over 0.1 eV in 11, in r²SCAN's first supercell. The median of those falls was 0.4 eV (17% of the gap), and the largest 1.9 eV. Counting unstable charges too, 27 of 424 states fell by over 0.1 eV. This record's values include no such further random structures.", "To scale any error here, 0.1 eV is 11% of this crystal's gap in HSE06. The tests and other runs of ours that the methods' notes cite mostly used earlier builds of the programs."], "on r²SCAN": ["Aligned by the mean electrostatic potential, HSE06's valence-band top lies 0.23 eV below r²SCAN's, and its conduction-band bottom 0.12 eV above r²SCAN's, whose gap is 0.57 eV with the supercell's settings. Unless it is said below, a deep level stays put while those edges move, so its depth changes by that edge's shift.", "With r²SCAN, VASP also relaxed the states that are stable or nearly so in a larger supercell, of 96 atoms whose images lie 13.5 Å apart, and corrected them likewise. That changed their energies by +0.08 eV at +2, −0.02 eV at +1 and −0.16 eV at 0. In that cell they and the perfect crystal were last relaxed with four k-points in place of one, which by itself changed their energies by up to 0.05 eV, except that a state with a trapped or a widely spread carrier kept one, and takes that change from a state without it. The results include those changes, while the structures are the first cell's. Any other charge takes the change of the nearest one that was repeated. Counting from the valence-band top, the first cell alone gave (+1/0) not settled.", "At a charge of 0 the electron has a wide orbital made of the band's own states, so that electron's energy is counted from the conduction-band bottom, and moves with it from r²SCAN to HSE06.", "At a charge of +1, with five unpaired electrons and 92% of the atoms' spin on one Cr, it has 6 Si at 2.49 to 2.78 Å and 4 Ge at 2.77 Å. At a charge of 0, with four unpaired electrons and 94% of the atoms' spin on one Cr, it has 6 Si at 2.47 to 2.78 Å and 4 Ge at 2.73 to 2.80 Å.", "These energies put the crystal 8 meV per atom above its competing phases of other formulas, which is within the functional's error, so it is taken as level with them, which narrows the chemical potentials' range or fixes them. From its element at 0 K, whatever else that would form, it costs 0.79 eV less.", "Where Cr has a partly filled d or f shell, its levels are less sure, since r²SCAN misplaces such a shell. At a charge of +3 a state with five unpaired electrons lay lowest in PBEsol, but had some of its charge in a band. So the one that was kept, with three unpaired electrons, may be an excited state, and that charge more stable than it seems.", "With the Fermi level at the valence-band top, the formation energy is 4.14 eV at a charge of +4, 3.20 eV at +3, 4.28 eV at −1 and 5.79 eV at −2. By these runs those charges are never stable, and in a larger cell the defect may not keep them.", "The chemical potentials rest on energies at 0 K in r²SCAN, by our DFT code, of the elements, the host and any competing phases, each relaxed within its symmetry and searched for lower magnetic states in small cells. Those phases were picked from lists of known and predicted crystals by earlier calculations and learned potentials' estimates, so one may have been missed. Unmeasured cells that seem to be only the host with a little of the guest weren't counted."], "on HSE06": ["Our DFT code then relaxed the perfect cell and nine of the defect's structures in HSE06, on the same lattice. The perfect cell's atoms hardly moved. The valence-band top and the gap of 0.91 eV are HSE06's by our DFT code for the crystal's own cell, whose atoms were relaxed likewise, but on a k-mesh and with its symmetry kept. That narrowed the gap by 0.01 eV.", "A carrier is widely spread in the hybrid. Such an electron's level is less sure, and for interstitial 3d metals in Si has come out too shallow.", "At each structure's end our DFT code searched for a lower electronic state, with the net spin free. The atoms were held in that search, so it can miss a state that is lower only once they have moved. At a charge of +4 it found a state 0.14 eV lower, with a net moment of 4.0 μB, which isn't counted, since a carrier is in a band or a wide orbital there, which gains too much by exchange with itself in so small a cell.", "With r²SCAN, VASP also relaxed the states that are stable or nearly so in a larger supercell, of 96 atoms whose images lie 13.5 Å apart, and corrected them likewise. That changed their energies by +0.08 eV at +2, −0.02 eV at +1 and −0.16 eV at 0. In that cell they and the perfect crystal were last relaxed with four k-points in place of one, which by itself changed their energies by up to 0.05 eV, except that a state with a trapped or a widely spread carrier kept one, and takes that change from a state without it. HSE06 wasn't run in that cell, and its energies at those charges are given the same changes. Any other charge takes the change of the nearest one that was repeated.", "As the Fermi level rises through the gap, the defect's charge goes from +1 to 0. (+1/0) lies 0.91 eV above the valence-band top and 0.00 eV below the conduction-band bottom. No negative state was found to be stable in the gap (though the crossing (0/−1) lies only 0.40 eV inside the conduction band).", "Counting from the valence-band top, the study from r²SCAN's energies, in HSE06's gap of 0.92 eV on r²SCAN's structure, has (+1/0) at 0.90 eV.", "At a charge of +1, with five unpaired electrons and 76% of the atoms' spin on one Cr, it has 6 Si at 2.49 to 2.79 Å and 4 Ge at 2.78 Å. At a charge of 0, with four unpaired electrons and 83% of the atoms' spin on one Cr, it has 6 Si at 2.48 to 2.78 Å and 4 Ge at 2.73 to 2.80 Å.", "In HSE06 some of the charge is in a band at a charge of +3, so that state is left out.", "The defect's own relaxation in HSE06 gained 0.01 eV at +4, 0.02 eV at +2, 0.02 eV at +1, 0.02 eV at 0, 0.03 eV at −1 and 0.02 eV at −2. At a charge of 0 a carrier has a wide orbital, which in so small a cell gains up to 0.13 eV too much by exchange with itself, so it may be bound that much less.", "Where Cr has a partly filled d or f shell, its levels are less sure, since its starting structures and spins come from semilocal functionals, and a hybrid too can misplace such a shell."], "on DD-RSH-CAM": ["Our DFT code then relaxed the perfect cell and nine of the defect's structures in DD-RSH-CAM, on the same lattice. The perfect cell's atoms hardly moved. The valence-band top and the gap of 0.86 eV are DD-RSH-CAM's by our DFT code for the crystal's own cell, whose atoms were relaxed likewise, but on a k-mesh and with its symmetry kept. That narrowed the gap by 0.03 eV. DD-RSH-CAM's share of exact exchange falls from 100% at short range to 8% at long range, which is the inverse of the crystal's electronic permittivity, and is half way between at 0.4 Å.", "A carrier is widely spread in the hybrid. Such an electron's level is less sure, and for interstitial 3d metals in Si has come out too shallow.", "At each structure's end our DFT code searched for a lower electronic state, with the net spin free. The atoms were held in that search, so it can miss a state that is lower only once they have moved. For the states that count it found none more than 0.03 eV lower.", "With r²SCAN, VASP also relaxed the states that are stable or nearly so in a larger supercell, of 96 atoms whose images lie 13.5 Å apart, and corrected them likewise. That changed their energies by +0.08 eV at +2, −0.02 eV at +1 and −0.16 eV at 0. In that cell they and the perfect crystal were last relaxed with four k-points in place of one, which by itself changed their energies by up to 0.05 eV, except that a state with a trapped or a widely spread carrier kept one, and takes that change from a state without it. DD-RSH-CAM wasn't run in that cell, and its energies at those charges are given the same changes. Any other charge takes the change of the nearest one that was repeated.", "As the Fermi level rises through the gap, the defect's charge goes from +1 to 0. (+1/0) lies 0.85 eV above the valence-band top and 0.01 eV below the conduction-band bottom. No negative state was found to be stable in the gap.", "Counting from the valence-band top, the study from r²SCAN's energies, in HSE06's gap of 0.9 eV, has (+1/0) at 0.90 eV. That puts (+1/0) 0.02 eV below HSE06's conduction-band bottom.", "At a charge of +1, with five unpaired electrons and 79% of the atoms' spin on one Cr, it has 6 Si at 2.50 to 2.79 Å and 4 Ge at 2.79 Å. At a charge of 0, with four unpaired electrons and 83% of the atoms' spin on one Cr, it has 6 Si at 2.50 to 2.78 Å and 4 Ge at 2.74 to 2.81 Å.", "In DD-RSH-CAM some of the charge is in a band at a charge of +4, +3, −1 and −2, so those are left out.", "The defect's own relaxation in DD-RSH-CAM gained 0.05 eV at +2, 0.03 eV at +1 and 0.05 eV at 0. At a charge of 0 a carrier has a wide orbital, which in so small a cell gains up to 0.16 eV too much by exchange with itself, so it may be bound that much less.", "Where Cr has a partly filled d or f shell, its levels are less sure, since its starting structures and spins come from semilocal functionals, and a hybrid too can misplace such a shell."]}, "run_times": ["HSE06 single point, with a search for lower states, in our DFT code (48 atoms): 102 s on 8 vCPUs (AMD EPYC).", "HSE06 relaxation, with a search for lower states, in our DFT code, 10 runs (48 to 49 atoms): 46 to 1,475 s each on 8 vCPUs (AMD EPYC, Intel Xeon).", "HSE06 band edges of the host in our DFT code, 2 runs (4 atoms): 6 s each on 16 vCPUs (AMD EPYC).", "HSE06 relaxation of the host's own cell in our DFT code (4 atoms): 11 s on 8 vCPUs (Intel Xeon).", "DD-RSH-CAM single point, with a search for lower states, in our DFT code (48 atoms): 376 s on 8 vCPUs (Intel Xeon).", "DD-RSH-CAM relaxation, with a search for lower states, in our DFT code, 10 runs (48 to 49 atoms): 54 to 2,298 s each on 8 vCPUs (AMD EPYC, Intel Xeon).", "DD-RSH-CAM band edges of the host in our DFT code, 2 runs (4 atoms): 6 to 7 s each on 16 vCPUs (AMD EPYC).", "DD-RSH-CAM relaxation of the host's own cell in our DFT code (4 atoms): 11 s on 8 vCPUs (AMD EPYC).", "HSE06 single point of a reference in our DFT code (2 atoms): 29 s on 8 vCPUs (AMD EPYC).", "r²SCAN single point, with a search for lower states, in our DFT code, 3 runs (48 to 49 atoms): 37 to 94 s each on 8 vCPUs (AMD EPYC, Intel Xeon).", "r²SCAN single point of a reference in our DFT code (2 atoms): 8 s on 8 vCPUs (AMD EPYC)."]}